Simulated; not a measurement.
{"formula": "Rb2SnO2", "space_group": "P2_12_12_1", "property": "effective masses", "method": {"name": "r²SCAN without spin–orbit coupling or phonons, as the bare bands' conductivity masses, averaged over each edge's carriers at 300 K", "program": "The DFT code and BoltzTraP2 26.3.1", "known_error": "In our tests against HSE06 with spin–orbit coupling, r²SCAN's mean masses were 8% off for the electrons of 12 semiconductors and 13% off for the holes of nine, which were mostly too light."}, "notes": ["A carrier's mass is the harmonic mean over directions.", "The distance to the next band is the least at one k-point, among the states within 0.1 eV of the edge.", "The remaining notes are on the crystal's structure and ground state.", "The gap in r²SCAN is typically 20 to 30% too narrow, by our tests."], "values": {"electron_mass_mₑ": 1.5, "electron_masses_by_direction_mₑ": {"along a": 0.96, "along b": 1.3, "along c": 5.4}, "electron_density_of_states_mass_mₑ": 1.9, "effective_density_of_conduction_states_at_300_K_per_cm3": 6.4e+19, "conduction_bottom_at": "Γ", "distance_to_the_next_conduction_band_eV": 0.0, "hole_mass_mₑ": 2.0, "hole_masses_by_direction_mₑ": {"along a": 1.8, "along b": 2.0, "along c": 2.4}, "hole_density_of_states_mass_mₑ": 1.8, "effective_density_of_valence_states_at_300_K_per_cm3": 6.3e+19, "valence_top_at": "Γ", "distance_to_the_next_valence_band_eV": 0.07}, "structure": {"cell": {"a": 5.776, "b": 7.503, "c": 11.277}, "sites": [["Rb", "4a", -0.0092, 0.107, 0.417], ["Rb", "4a", -0.0055, 0.6443, 0.7615], ["Sn", "4a", -0.0056, 0.6105, 0.4421], ["O", "4a", -0.0171, 0.4169, 0.564], ["O", "4a", 0.1527, 0.8028, 0.5475]], "relaxed_in": "r²SCAN", "starting_structure": "a measured one from the Crystallography Open Database"}, "ground_state": {"method": "r²SCAN", "program": "dft", "energy_above_hull_meV_per_atom": 0, "magnetic_order": "none"}, "run_times": {"this_property": ["r²SCAN single point with band energies, 6 runs (20 atoms, 16 k-points): from 16 s (bands at 28 k-points) to 98 s (bands at 320 k-points) on 16 vCPUs (AMD EPYC), summing to 5.2 min.", "BoltzTraP2, band interpolation and Boltzmann transport (20 atoms, 6 bands, 483 irreducible k-points): 10 s on 4 vCPUs (AMD EPYC).", "Together these used 84 vCPU-minutes."]}}